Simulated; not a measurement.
{"formula": "BaAu2SiTe4", "space_group": "I222", "property": "refractive index and optical absorption", "method": {"name": "r²SCAN with spin–orbit coupling, by independent particles, with the shift that would give HSE06's gap without the coupling, and without excitons, local fields or phonons", "program": "dft", "known_error": "In our tests it missed 15 measured gaps of compounds of Tl, Pb or Bi by 0.4 eV on average, mostly too low, and eight refractive indices were 4% too high."}, "notes": ["Each transition is smeared by 0.1 eV, which limits how well an onset is placed.", "The remaining notes are on the crystal's structure and ground state.", "The ground state's two gaps alone don't show whether spin–orbit coupling has inverted the bands.", "Without spin–orbit coupling, a narrow gap in r²SCAN+rVV10 of a compound of Sb, Te, Hg or Tl can be too wide as well as too narrow."], "caution": "Some of these results are doubtful; see the notes after them.", "values": {"refractive_index_at_long_wavelengths": 3.02, "electronic_permittivity": 9.1, "refractive_index_at_589_nm": 3.62, "refractive_index_at_589_nm_by_polarisation": {"along a": 3.95, "along b": 3.54, "along c": 3.34}, "birefringence_at_long_wavelengths": 0.332, "birefringence_at_589_nm": 0.613, "abbe_number": null, "onset_of_direct_absorption_at_1_per_μm_eV": 1.64, "onset_above_band_gap_eV": 1.13, "onset_of_direct_absorption_at_10_per_μm_eV": 2.24, "direct_absorption_at_589_nm_per_μm": 6.3, "efficiency_of_an_ideal_solar_cell_0.5_μm_thick_by_direct_absorption_percent": 7.5}, "structure": {"cell": {"a": 7.174, "b": 8.279, "c": 8.738}, "sites": [["Ba", "2a", 0, 0, 0], ["Au", "4j", 0, 0.5, 0.1676], ["Si", "2c", 0, 0, 0.5], ["Te", "8k", 0.201, 0.1814, 0.6653]], "relaxed_in": "r²SCAN+rVV10", "starting_structure": "a calculated one from the Open Quantum Materials Database"}, "ground_state": {"method": "r²SCAN+rVV10", "program": "dft", "energy_above_hull_meV_per_atom": 39, "magnetic_order": "none"}, "notes_on_the_results": {"notes": ["Every transition is moved up by 0.26 eV, which without the coupling would make the least direct gap 0.53 eV, as in HSE06. The coupling narrows r²SCAN's least direct gap by 0.02 eV, to 0.26 eV, which the shift makes 0.51 eV. It narrows r²SCAN's band gap by 0.02 eV, and the same change turns the 0.53 eV in HSE06 into 0.51 eV.", "Direct absorption that is under 1 per μm, but can still matter in a thick piece, begins at the least direct gap of 0.51 eV.", "Some polarisation reaches 1 per μm at 1.56 eV, and at 1.72 eV all of them do, a spread of 0.16 eV. By axis, it is first reached at 1.56 eV along a, 1.72 eV along b and 1.57 eV along c.", "Up to 8 eV, the mean ε₂, smoothed, has a peak of 12 at 3.6 eV.", "Light of 589 nm lies above the direct gap, so the index there is the real part of a complex one, which we haven't tested and which can change fast with the wavelength. The mean index rises by 0.2836 from 656 to 486 nm, for an Abbe number of 9.2, which doesn't count, since the crystal absorbs at or near those wavelengths.", "Sunlight (AM1.5G) offers 66.6 mA/cm² above the band gap of 0.51 eV, of which a film 500 nm thick on a mirror, with no reflection at its front, absorbs 35.0. With only the radiative loss of a perfect absorber with that gap, a film's efficiency would be 7.5%.", "Without the coupling, by the same functional and shift, absorption would reach 1 per μm at 1.68 eV, which is 1.15 eV above its band gap of 0.53 eV; the spread between polarisations would be 0.17 eV; at 589 nm the absorption would be 4.7 per μm and the index 3.52; a film's efficiency would be 7.5%.", "The coupling could be strong enough here to have inverted the bands, which this crystal's symmetry wouldn't show. If it has, this isn't an ordinary insulator's spectrum.", "The onsets share the error of HSE06's gap. In our tests on 27 semiconductors to which it gave under 1 eV, HSE06 missed the measured gap by 0.2 eV on average."]}, "run_times": {"this_property": ["r²SCAN single point, 2 runs (8 atoms): 11 s (45 k-points) and 18 s (144 k-points) on 4 vCPUs (AMD EPYC).", "r²SCAN single point with band energies (8 atoms, 96 k-points, bands at 107 k-points): 17 s on 16 vCPUs (AMD EPYC).", "r²SCAN single point with band energies (8 atoms, 96 k-points, bands at 4 k-points): 16 s on 4 vCPUs (AMD EPYC).", "HSE06 single point (8 atoms, 4×4×4 k-mesh): 25 s on 16 vCPUs (AMD EPYC).", "HSE06 single point with band energies (8 atoms, 4×4×4 k-mesh, bands at 4 k-points): 59 s on 16 vCPUs (AMD EPYC).", "r²SCAN+SOC single point with band energies (8 atoms, 4×4×4 k-mesh, with a search for the band edges over many further k-points): 25 s on 16 vCPUs (AMD EPYC).", "r²SCAN+SOC ground state and band symmetries (8 atoms, 4×4×4 k-mesh): 51 s on 16 vCPUs (AMD EPYC).", "r²SCAN+SOC single point with independent-particle optics (8 atoms, 108 k-points, 2,916-point k-mesh for the optics, 102 empty bands): 18 min on 32 vCPUs (AMD EPYC).", "r²SCAN single point with independent-particle optics (8 atoms, 108 k-points, 2,916-point k-mesh for the optics, 51 empty bands): 3.4 min on 16 vCPUs (AMD EPYC).", "r²SCAN single point with independent-particle optics (8 atoms, 5×5×5 k-mesh, 51 empty bands): 4.1 min on 4 vCPUs (AMD EPYC).", "Together these used 12 vCPU-hours."]}}